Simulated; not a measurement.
{"formula": "HfZrO4", "space_group": "Cmmm", "property": "a dopant's or impurity's charge states, levels and formation energy", "of": {"defect": "interstitial Ti"}, "series": ["Guests between the atoms in HfZrO4 (Cmmm)", "Ti between the atoms in different crystals"], "results": {"r²SCAN": {"method": {"name": "r²SCAN supercell at one k-point, searched from several starting structures in PBEsol, corrected for its size, and set against HSE06's band edges, with the energies of the states that are stable or nearly so from a larger supercell of 144 atoms", "program": "VASP 6.6.1 for the supercells and the alignment of the band edges, and our DFT code for the host's permittivities, gap in HSE06 and competing phases, with our own scripts for the search, the relaxations and the size correction", "known_error": "As it's run here, against 10 measured levels of interstitials (all in Si or Ge), this method was 0.08 eV off on average, or 7% of the gap (18% at worst), where guessing mid-gap is 27% off. Any that it didn't find in the gap (2) count as at its edge. That passed our mark. The tests of the method as it's run here weren't blind: the calculation, and our rules for which values count, were refined after results on those cases had been seen, though nothing was fitted to them. Formation energies were checked only for 8 interstitial 3d metals in Si, and were 0.43 eV (16%) from measured ones on average, and mostly too low.", "formation_energies": "They are VASP's, all lowered by 0.28 eV, which is our DFT code's difference from it on single points at a charge of +4, each with its own elements. That is because VASP's PAW files here are lighter. At a charge of −2 the shifted energy still lies about 0.32 eV below our DFT code's."}, "values": {"host_band_gap_in_HSE06_eV": 5.3, "stable_charges": [4, 3, 2, 1, 0, -1, -2], "transition_levels": [{"charges": "+4/+3", "above_valence_band_eV": 2.88, "below_conduction_band_eV": 2.42}, {"charges": "+3/+2", "above_valence_band_eV": 3.56, "below_conduction_band_eV": 1.74}, {"charges": "+2/+1", "above_valence_band_eV": 4.21, "below_conduction_band_eV": 1.08}, {"charges": "+1/0", "above_valence_band_eV": 4.7, "below_conduction_band_eV": 0.6}, {"charges": "0/-1", "above_valence_band_eV": 4.71, "below_conduction_band_eV": 0.59}, {"charges": "-1/-2", "above_valence_band_eV": 4.95, "below_conduction_band_eV": 0.35}], "formation_energy_with_fermi_level_at_valence_band_top_eV": {"+4": -12.83, "+3": -9.95, "+2": -6.38, "+1": -2.17, "0": 2.53, "-1": 7.24, "-2": 12.18}, "formation_energy_with_fermi_level_in_mid_gap_eV": -2.23, "growth_for_these_energies": {"favours_the_defect": "most", "chemical_potentials_from_elements_at_0_K_eV": {"Ti": -0.28}, "in_equilibrium_with": ["the phases into which the crystal would decompose, in its place", "solid Ti₂O from the Materials Project", "solid ZrO (structure by analogy)", "solid ZrO₂ from the Materials Project"]}, "unpaired_electrons": {"+4": 0, "+3": 1, "+2": 0, "+1": 1, "0": null, "-1": 1, "-2": 0}, "capture_of_a_carrier": {"charge_before": 3, "captures": "hole", "zero_phonon_line_eV": 2.88, "relaxation_energy_eV": 1.01, "mean_phonon_energy_meV": 69, "huang_rhys_factor": 14.6, "classical_barrier_to_nonradiative_capture_eV": 0.87, "emission_peak_if_radiative_eV": 1.87, "emission_width_at_300_K_eV": 0.67}}, "bader_charges": {"method": "Bader's partition of r²SCAN's density in our DFT code, on VASP's structures and spins, in units of e. They are usually much smaller than formal charges.", "by_the_cell's_charge": {"+4": {"guest": 2.29, "nearest_neighbours": [{"element": "O", "count": 6, "mean_charge": -1.33, "in_the_perfect_crystal": -1.36}]}, "+3": {"guest": 2.01, "nearest_neighbours": [{"element": "O", "count": 6, "mean_charge": -1.37, "in_the_perfect_crystal": -1.36}]}, "+2": {"guest": 1.79, "nearest_neighbours": [{"element": "O", "count": 6, "mean_charge": -1.38, "in_the_perfect_crystal": -1.36}]}, "+1": {"guest": 1.54, "nearest_neighbours": [{"element": "O", "count": 6, "mean_charge": -1.4, "in_the_perfect_crystal": -1.36}]}, "0": {"guest": 1.35, "nearest_neighbours": [{"element": "O", "count": 6, "mean_charge": -1.4, "in_the_perfect_crystal": -1.37}]}, "−1": {"guest": 1.17, "nearest_neighbours": [{"element": "O", "count": 6, "mean_charge": -1.41, "in_the_perfect_crystal": -1.37}]}, "−2": {"guest": 1.05, "nearest_neighbours": [{"element": "O", "count": 6, "mean_charge": -1.41, "in_the_perfect_crystal": -1.37}]}}}, "second_code": {"method": "Our DFT code repeated the stable states in r²SCAN as single points on VASP's structures and spins, with its own PAW files and its own energies of the elements. It then searched each for a lower electronic state, with the spin free and the atoms held. The structures, the band edges, any change in a larger supercell and any hydrogen-like estimate are taken from the first calculation, so those aren't checked.", "levels_above_valence_band": {"(+4/+3)": {"VASP_eV": 2.88, "dft_eV": 2.94, "difference_as_percent_of_the_gap": 1.1}, "(+3/+2)": {"VASP_eV": 3.56, "dft_eV": 3.65, "difference_as_percent_of_the_gap": 1.6}, "(+2/+1)": {"VASP_eV": 4.21, "dft_eV": 4.25, "difference_as_percent_of_the_gap": 0.6}, "(+1/0)": {"VASP_eV": 4.7, "dft_eV": 4.74, "difference_as_percent_of_the_gap": 0.8}, "(0/−1)": {"VASP_eV": 4.71, "dft_eV": 4.76, "difference_as_percent_of_the_gap": 1.1}, "(−1/−2)": {"VASP_eV": 4.95, "dft_eV": 5.0, "difference_as_percent_of_the_gap": 1.0}}, "formation_energy_from_the_elements_in_mid_gap": {"dft_eV": -2.51, "difference_as_percent": -12.6}, "search_by_charge": {"+4": "It found no state more than 0.05 eV lower.", "+3": "It found no state more than 0.05 eV lower.", "+2": "It found no state more than 0.05 eV lower.", "+1": "It found no state more than 0.05 eV lower.", "0": "It found no state more than 0.05 eV lower.", "−1": "It found no state more than 0.05 eV lower.", "−2": "It found no state more than 0.05 eV lower."}}, "g0w0": {"method": "Our DFT code ran G₀W₀ from r²SCAN, without spin–orbit coupling, on the host's own cell, with a k-mesh of 5×3×3, and on the defect's closed shells, with the supercell's 72 sites and one k-point. A closed shell's quasiparticle gives the level with the atoms held, and our own code corrects that for the cell's size, taking its charge as a point. VASP's energy of the relaxation that follows is added where an electron leaves, and subtracted where one arrives. A level that takes several electrons at once is the mean of its steps. These levels weren't converged in the cell's size or checked against measurements, and a d or f level can depend strongly on the functional from which G₀W₀ starts.", "host's_gap_eV": 5.73, "levels": {"(+4/+3)": {"r²SCAN's_level_as_percent_of_HSE06's_gap": 54, "G₀W₀'s_level_above_its_valence_band_eV": 2.98, "as_percent_of_its_gap": 52, "steps": [{"from_charge": 4, "to_charge": 3, "G₀W₀'s_level_with_the_atoms_held_eV": 3.83, "r²SCAN's_relaxation_energy_eV": 0.91, "change_in_a_larger_supercell_eV": 0.05}]}, "(+3/+2)": {"r²SCAN's_level_as_percent_of_HSE06's_gap": 67, "G₀W₀'s_level_above_its_valence_band_eV": 3.75, "as_percent_of_its_gap": 65, "steps": [{"from_charge": 2, "to_charge": 3, "G₀W₀'s_level_with_the_atoms_held_eV": 2.86, "r²SCAN's_relaxation_energy_eV": 0.87, "change_in_a_larger_supercell_eV": 0.02}]}, "(+2/+1)": {"r²SCAN's_level_as_percent_of_HSE06's_gap": 80, "G₀W₀'s_level_above_its_valence_band_eV": 4.49, "as_percent_of_its_gap": 78, "steps": [{"from_charge": 2, "to_charge": 1, "G₀W₀'s_level_with_the_atoms_held_eV": 5.17, "r²SCAN's_relaxation_energy_eV": 0.69, "change_in_a_larger_supercell_eV": 0.01}]}, "(+1/0)": {"r²SCAN's_level_as_percent_of_HSE06's_gap": 89, "G₀W₀'s_level_above_its_valence_band_eV": 4.92, "as_percent_of_its_gap": 86, "steps": [{"from_charge": 0, "to_charge": 1, "G₀W₀'s_level_with_the_atoms_held_eV": 4.05, "r²SCAN's_relaxation_energy_eV": 0.85, "change_in_a_larger_supercell_eV": 0.02}]}, "(0/−1)": {"r²SCAN's_level_as_percent_of_HSE06's_gap": 89, "G₀W₀'s_level_above_its_valence_band_eV": 4.93, "as_percent_of_its_gap": 86, "steps": [{"from_charge": 0, "to_charge": -1, "G₀W₀'s_level_with_the_atoms_held_eV": 5.49, "r²SCAN's_relaxation_energy_eV": 0.52, "change_in_a_larger_supercell_eV": -0.03}]}, "(−1/−2)": {"r²SCAN's_level_as_percent_of_HSE06's_gap": 93, "doubt": "Our DFT code warned of this quasiparticle, or it mixes several of r²SCAN's orbitals.", "G₀W₀'s_level_above_its_valence_band_eV": 5.26, "as_percent_of_its_gap": 92, "steps": [{"from_charge": -2, "to_charge": -1, "G₀W₀'s_level_with_the_atoms_held_eV": 4.69, "r²SCAN's_relaxation_energy_eV": 0.62, "change_in_a_larger_supercell_eV": -0.05}]}}}}, "HSE06": {"method": {"name": "HSE06 supercell at one k-point, with the atoms relaxed from where r²SCAN left them after a search in PBEsol, and corrected for its size, with r²SCAN's changes of energy in a larger supercell of 144 atoms", "program": "Our DFT code, after the semilocal runs in VASP 6.6.1, with our own scripts for the search, the relaxations and the size correction", "known_error": "As it's run here, against 9 measured levels of interstitials (all in Si or Ge), this method was 0.13 eV off on average, or 12% of the gap (28% at worst), where guessing mid-gap is 26% off. Any that it didn't find in the gap (2) count as at its edge. That missed our pass mark, since it lacked over a fifth of the levels. It gave no value for 1 more. The tests of the method as it's run here weren't blind: the calculation, and our rules for which values count, were refined after results on those cases had been seen, though nothing was fitted to them."}, "values": {"host_band_gap_eV": 5.36, "stable_charges": [4, 3, 2, 1, 0, -1, -2], "transition_levels": [{"charges": "+4/+3", "above_valence_band_eV": 2.8, "below_conduction_band_eV": 2.56}, {"charges": "+3/+2", "above_valence_band_eV": 3.8, "below_conduction_band_eV": 1.56}, {"charges": "+2/+1", "above_valence_band_eV": 4.37, "below_conduction_band_eV": 0.99}, {"charges": "+1/0", "above_valence_band_eV": 4.94, "below_conduction_band_eV": 0.42}, {"charges": "0/-1", "above_valence_band_eV": 5.0, "below_conduction_band_eV": 0.35}, {"charges": "-1/-2", "above_valence_band_eV": 5.14, "below_conduction_band_eV": 0.22}], "capture_of_a_carrier": {"charge_before": 3, "captures": "hole", "zero_phonon_line_eV": 2.8, "relaxation_energy_eV": 1.13, "mean_phonon_energy_meV": 72, "huang_rhys_factor": 15.8, "classical_barrier_to_nonradiative_capture_eV": 0.61, "emission_peak_if_radiative_eV": 1.67, "emission_width_at_300_K_eV": 0.71}}}, "DD-RSH-CAM": {"method": {"name": "DD-RSH-CAM supercell at one k-point, with the atoms relaxed from where r²SCAN left them after a search in PBEsol, and corrected for its size, with r²SCAN's changes of energy in a larger supercell of 144 atoms", "program": "Our DFT code, after the semilocal runs in VASP 6.6.1, with our own scripts for the search, the relaxations and the size correction", "known_error": "As it's run here, against 9 measured levels of interstitials (all in Si or Ge), this method was 0.23 eV off on average, or 20% of the gap (54% at worst), and mostly too high, where guessing mid-gap is 26% off. Any that it didn't find in the gap (2) count as at its edge. That missed our pass mark, since it lacked over a fifth of the levels. It gave no value for 1 more. The tests of the method as it's run here weren't blind: the calculation, and our rules for which values count, were refined after results on those cases had been seen, though nothing was fitted to them."}, "values": {"host_band_gap_eV": 6.52, "stable_charges": [4, 3, 2, 1, -1, -2], "further_charges_may_be_stable": true, "transition_levels": [{"charges": "+4/+3", "above_valence_band_eV": 3.42, "below_conduction_band_eV": 3.11}, {"charges": "+3/+2", "above_valence_band_eV": 4.76, "below_conduction_band_eV": 1.76}, {"charges": "+2/+1", "above_valence_band_eV": 5.23, "below_conduction_band_eV": 1.29}, {"charges": "+1/-1", "above_valence_band_eV": 5.94, "below_conduction_band_eV": 0.58}, {"charges": "-1/-2", "above_valence_band_eV": 5.98, "below_conduction_band_eV": 0.54}], "capture_of_a_carrier": {"charge_before": 3, "captures": "hole", "zero_phonon_line_eV": 3.42, "relaxation_energy_eV": 1.3, "mean_phonon_energy_meV": 75, "huang_rhys_factor": 17.3, "classical_barrier_to_nonradiative_capture_eV": 0.87, "emission_peak_if_radiative_eV": 2.12, "emission_width_at_300_K_eV": 0.78}}}}, "formation_energy_from_the_elements_in_mid_gap": {"about": "The guest comes from its element at 0 K, and any atom that it replaces returns to its own, so no compound limits their chemical potentials. The Fermi level is in the middle of HSE06's gap, and each method has its own lowest charge there. The elements have r²SCAN's structures and magnetic orders in each method, but for weak moments and moves worth under 0.05 eV, and any change that r²SCAN found in a larger supercell is added in each. Unless it's noted otherwise, the r²SCAN and rev-vdW-DF2 values are VASP's, shifted by our DFT code's difference from it on single points in r²SCAN. The HSE06 value comes from the same code and supercells as its levels, with no dispersion forces. The rev-vdW-DF2 value comes from single points in VASP on r²SCAN's structures and spins, at each charge within 0.5 eV of the lowest in r²SCAN. HSE06's and rev-vdW-DF2's formation energies haven't been checked against measurements. HSE06's value rests on elemental Ti, and a hybrid is poorly suited to a metal with partly filled d bands. The shift of VASP's values is 0.28 eV downwards.", "r²SCAN": {"program": "VASP, shifted towards our DFT code", "charge": 4, "energy_eV": -2.51}, "HSE06": {"program": "our DFT code", "charge": 4, "energy_eV": -2.56, "by_charge_with_fermi_level_at_valence_band_top_eV": {"+4": -13.28, "+3": -10.48, "+2": -6.68, "+1": -2.31, "0": 2.63, "−1": 7.63, "−2": 12.77}}, "rev-vdW-DF2": {"program": "VASP, shifted towards our DFT code", "charge": 4, "energy_eV": -2.11}, "agreement": {"on_the_sign": "they agree", "spread_eV": 0.45, "spread_as_percent_of_the_mean_size": 19}}, "explaining_quantities": {"about": "These are for the first supercell, and the charges that came out stable, except those whose energy is only an estimate. Each functional relaxes from the last one's structure, and stops once it's predicted to gain under 8 meV more (16 in r²SCAN, after its first step), so distances may be a few hundredths of an Å off its own minimum, or still the last one's. One k-point can split bonds that should be equal, by as much as 6% for a soft centre in a narrow gap, and so a splitting of that size doesn't show a real distortion. A guest's move off its site may be false too. Orbitals are Kohn–Sham ones at the supercell's one k-point, which misses the band edges, and count from that functional's own valence-band top with no correction for the cell's charge, so they aren't transition levels. The nearest atoms needn't all be bonded.", "host_band_edges_on_r²SCAN's_structure_with_the_mean_potentials_aligned": {"r²SCAN": {"valence_band_top_eV": 0.0, "conduction_band_bottom_eV": 4.17}, "HSE06": {"valence_band_top_eV": -0.7, "conduction_band_bottom_eV": 4.59}}, "host_static_permittivity_in_r²SCAN_principal_values": [27.3, 30.3, 32.2], "r²SCAN": {"moments_and_shares": "within VASP's atomic spheres", "by_charge": {"+4": {"no_atom_moved_in_this_functional": true, "nearest_atoms_Å": {"O": [1.88, 1.89, 2.0, 2.0, 2.03, 2.03]}, "largest_move_of_a_host_atom_Å": 0.45, "the_cell's_moment_μB": 0, "highest_filled_orbital": {"eV": -0.27, "percent_on_the_guest": 0}, "lowest_empty_orbital": {"eV": 2.72, "percent_on_the_guest": 72}}, "+3": {"no_atom_moved_in_this_functional": true, "nearest_atoms_Å": {"O": [1.93, 1.93, 2.07, 2.07, 2.08, 2.08]}, "largest_move_of_a_host_atom_Å": 0.35, "the_cell's_moment_μB": 1, "moment_on_the_guest_μB": 0.66, "highest_filled_orbital": {"eV": 2.25, "percent_on_the_guest": 65}, "lowest_empty_orbital": {"eV": 3.49, "percent_on_the_guest": 42}}, "+2": {"nearest_atoms_Å": {"O": [1.98, 1.98, 2.11, 2.12, 2.12, 2.12]}, "largest_move_of_a_host_atom_Å": 0.28, "the_cell's_moment_μB": 0, "highest_filled_orbital": {"eV": 2.67, "percent_on_the_guest": 54}, "lowest_empty_orbital": {"eV": 3.91, "percent_on_the_guest": 66}}, "+1": {"nearest_atoms_Å": {"O": [2.06, 2.06, 2.15, 2.15, 2.15, 2.15]}, "largest_move_of_a_host_atom_Å": 0.31, "the_cell's_moment_μB": 1, "moment_on_the_guest_μB": 0.7, "highest_filled_orbital": {"eV": 3.41, "percent_on_the_guest": 68}, "lowest_empty_orbital": {"eV": 4.24, "percent_on_the_guest": 31}}, "0": {"is_settled": false, "nearest_atoms_Å": {"O": [2.13, 2.13, 2.17, 2.18, 2.18, 2.18]}, "largest_move_of_a_host_atom_Å": 0.39, "the_cell's_moment_μB": 0, "highest_filled_orbital": {"eV": 3.49, "percent_on_the_guest": 46}, "lowest_empty_orbital": {"eV": 4.18, "percent_on_the_guest": 39}}, "-1": {"nearest_atoms_Å": {"O": [2.14, 2.14, 2.22, 2.22, 2.23, 2.23]}, "largest_move_of_a_host_atom_Å": 0.41, "the_cell's_moment_μB": 1, "moment_on_the_guest_μB": 0.52, "highest_filled_orbital": {"eV": 3.77, "percent_on_the_guest": 47}, "lowest_empty_orbital": {"eV": 4.36, "percent_on_the_guest": 0}}, "-2": {"nearest_atoms_Å": {"O": [2.14, 2.15, 2.25, 2.25, 2.26, 2.26]}, "largest_move_of_a_host_atom_Å": 0.5, "the_cell's_moment_μB": 0, "highest_filled_orbital": {"eV": 3.84, "percent_on_the_guest": 32}, "lowest_empty_orbital": {"eV": 4.4, "percent_on_the_guest": 1}}}}, "HSE06": {"moments_and_shares": "Hirshfeld's and Voronoi's, in our DFT code", "by_charge": {"+4": {"nearest_atoms_Å": {"O": [1.86, 1.87, 1.98, 1.99, 2.01, 2.01]}, "largest_move_of_a_host_atom_Å": 0.44, "the_cell's_moment_μB": 0, "highest_filled_orbital": {"eV": -0.28, "percent_on_the_guest": 0}, "lowest_empty_orbital": {"eV": 4.11, "percent_on_the_guest": 54}}, "+3": {"nearest_atoms_Å": {"O": [1.92, 1.92, 2.08, 2.08, 2.09, 2.09]}, "largest_move_of_a_host_atom_Å": 0.35, "the_cell's_moment_μB": 1, "moment_on_the_guest_μB": 0.69, "highest_filled_orbital": {"eV": 2.21, "percent_on_the_guest": 60}, "lowest_empty_orbital": {"eV": 4.82, "percent_on_the_guest": 25}}, "+2": {"nearest_atoms_Å": {"O": [1.97, 1.97, 2.12, 2.12, 2.12, 2.12]}, "largest_move_of_a_host_atom_Å": 0.28, "the_cell's_moment_μB": 0, "highest_filled_orbital": {"eV": 2.99, "percent_on_the_guest": 48}, "lowest_empty_orbital": {"eV": 5.34, "percent_on_the_guest": 35}}, "+1": {"nearest_atoms_Å": {"O": [2.06, 2.06, 2.16, 2.16, 2.16, 2.16]}, "largest_move_of_a_host_atom_Å": 0.31, "the_cell's_moment_μB": 1, "moment_on_the_guest_μB": 0.73, "highest_filled_orbital": {"eV": 3.56, "percent_on_the_guest": 37}, "lowest_empty_orbital": {"eV": 5.46, "percent_on_the_guest": 4}}, "0": {"nearest_atoms_Å": {"O": [2.13, 2.13, 2.18, 2.18, 2.18, 2.18]}, "largest_move_of_a_host_atom_Å": 0.38, "the_cell's_moment_μB": 0, "highest_filled_orbital": {"eV": 4.03, "percent_on_the_guest": 40}, "lowest_empty_orbital": {"eV": 5.51, "percent_on_the_guest": 18}}, "-1": {"nearest_atoms_Å": {"O": [2.14, 2.14, 2.23, 2.23, 2.23, 2.23]}, "largest_move_of_a_host_atom_Å": 0.4, "the_cell's_moment_μB": 1, "moment_on_the_guest_μB": 0.6, "highest_filled_orbital": {"eV": 4.31, "percent_on_the_guest": 31}, "lowest_empty_orbital": {"eV": 5.5, "percent_on_the_guest": 1}}, "-2": {"nearest_atoms_Å": {"O": [2.14, 2.15, 2.25, 2.26, 2.26, 2.26], "Hf": [2.66]}, "largest_move_of_a_host_atom_Å": 0.51, "the_cell's_moment_μB": 0, "highest_filled_orbital": {"eV": 4.35, "percent_on_the_guest": 25}, "lowest_empty_orbital": {"eV": 5.61, "percent_on_the_guest": 1}}}}, "DD-RSH-CAM": {"moments_and_shares": "Hirshfeld's and Voronoi's, in our DFT code", "by_charge": {"+4": {"nearest_atoms_Å": {"O": [1.86, 1.86, 1.98, 1.98, 2.01, 2.01]}, "largest_move_of_a_host_atom_Å": 0.43, "the_cell's_moment_μB": 0, "highest_filled_orbital": {"eV": -0.29, "percent_on_the_guest": 0}, "lowest_empty_orbital": {"eV": 5.43, "percent_on_the_guest": 49}}, "+3": {"nearest_atoms_Å": {"O": [1.91, 1.91, 2.09, 2.09, 2.09, 2.09]}, "largest_move_of_a_host_atom_Å": 0.34, "the_cell's_moment_μB": 1, "moment_on_the_guest_μB": 0.75, "highest_filled_orbital": {"eV": 1.93, "percent_on_the_guest": 64}, "lowest_empty_orbital": {"eV": 6.1, "percent_on_the_guest": 18}}, "+2": {"nearest_atoms_Å": {"O": [1.96, 1.96, 2.12, 2.12, 2.12, 2.12]}, "largest_move_of_a_host_atom_Å": 0.28, "the_cell's_moment_μB": 0, "highest_filled_orbital": {"eV": 3.36, "percent_on_the_guest": 50}, "lowest_empty_orbital": {"eV": 6.66, "percent_on_the_guest": 5}}, "+1": {"nearest_atoms_Å": {"O": [2.05, 2.05, 2.16, 2.16, 2.17, 2.16]}, "largest_move_of_a_host_atom_Å": 0.3, "the_cell's_moment_μB": 1, "moment_on_the_guest_μB": 0.86, "highest_filled_orbital": {"eV": 4.23, "percent_on_the_guest": 33}, "lowest_empty_orbital": {"eV": 6.65, "percent_on_the_guest": 1}}, "-1": {"nearest_atoms_Å": {"O": [2.12, 2.12, 2.24, 2.24, 2.24, 2.24]}, "largest_move_of_a_host_atom_Å": 0.38, "the_cell's_moment_μB": 1, "moment_on_the_guest_μB": 0.82, "highest_filled_orbital": {"eV": 5.02, "percent_on_the_guest": 24}, "lowest_empty_orbital": {"eV": 6.72, "percent_on_the_guest": 1}}, "-2": {"nearest_atoms_Å": {"O": [2.13, 2.13, 2.25, 2.25, 2.25, 2.26], "Hf": [2.64]}, "largest_move_of_a_host_atom_Å": 0.5, "the_cell's_moment_μB": 0, "highest_filled_orbital": {"eV": 4.81, "percent_on_the_guest": 23}, "lowest_empty_orbital": {"eV": 6.77, "percent_on_the_guest": 1}}}}}, "structure": {"host": {"relaxed_in": "r²SCAN", "relaxed_by": "our DFT code", "cell": {"a": 6.855, "b": 6.871, "c": 3.238}, "sites": [["Hf", "2a", 0, 0, 0], ["Zr", "2c", 0.5, 0, 0.5], ["O", "4g", 0.3043, 0, 0], ["O", "4j", 0, 0.1935, 0.5]], "starting_structure": "a calculated one from the Materials Project"}, "defect_in_r²SCAN": {"supercell_vectors_Å": [[6.855, -6.871, 0.0], [-6.855, -6.871, 0.0], [0.0, 0.0, -9.715]], "the_16_nearest_atoms_from_the_guest_by_charge_Å": {"+4": [["O", 1.84, -0.4, 0.02], ["O", -1.84, 0.4, 0.02], ["O", 0.36, 1.43, -1.35], ["O", -0.36, -1.44, -1.35], ["O", -0.37, -1.44, 1.38], ["O", 0.36, 1.44, 1.39], ["Zr", 2.12, 1.91, 0.02], ["Zr", -2.1, -1.93, 0.02], ["Hf", -1.81, 1.86, -1.65], ["Hf", 1.8, -1.87, -1.66], ["Hf", 1.8, -1.87, 1.69], ["Hf", -1.8, 1.86, 1.69], ["O", -1.71, 3.06, 0.02], ["O", 1.7, -3.07, 0.02], ["O", 1.71, -0.45, -3.19], ["O", -1.71, 0.44, -3.19]], "+3": [["O", 1.88, -0.43, 0.01], ["O", -1.88, 0.43, 0.01], ["O", 0.34, 1.47, -1.41], ["O", -0.34, -1.47, -1.41], ["O", 0.34, 1.47, 1.43], ["O", -0.34, -1.47, 1.43], ["Zr", 2.04, 1.85, 0.01], ["Zr", -2.04, -1.85, 0.01], ["Hf", -1.81, 1.86, -1.66], ["Hf", 1.8, -1.86, -1.66], ["Hf", 1.8, -1.86, 1.67], ["Hf", -1.81, 1.86, 1.67], ["O", -1.7, 3.08, 0.01], ["O", 1.7, -3.08, 0.01], ["O", 1.72, -0.44, -3.2], ["O", -1.73, 0.44, -3.2]], "+2": [["O", 1.92, -0.46, 0.0], ["O", -1.92, 0.46, 0.0], ["O", -0.31, -1.48, -1.47], ["O", 0.31, 1.48, 1.47], ["O", 0.31, 1.49, -1.47], ["O", -0.31, -1.48, 1.47], ["Zr", 1.96, 1.76, 0.0], ["Zr", -1.96, -1.76, 0.0], ["Hf", 1.81, -1.86, -1.66], ["Hf", 1.81, -1.86, 1.66], ["Hf", -1.81, 1.87, -1.66], ["Hf", -1.81, 1.87, 1.66], ["O", 1.69, -3.09, 0.0], ["O", -1.69, 3.09, 0.0], ["O", 1.74, -0.44, -3.21], ["O", -1.75, 0.44, -3.21]], "+1": [["O", 2.02, -0.44, 0.0], ["O", -2.02, 0.44, 0.0], ["O", 0.35, 1.52, 1.48], ["O", -0.35, -1.52, -1.48], ["O", -0.35, -1.52, 1.48], ["O", 0.35, 1.52, -1.48], ["Zr", -2.0, -1.76, 0.0], ["Zr", 2.0, 1.76, 0.0], ["Hf", 1.78, -1.8, 1.64], ["Hf", -1.78, 1.8, -1.64], ["Hf", -1.78, 1.8, 1.64], ["Hf", 1.78, -1.79, -1.64], ["O", -1.68, 3.07, 0.0], ["O", 1.68, -3.07, 0.0], ["O", -1.73, 0.42, 3.22], ["O", 1.74, -0.42, 3.22]], "0, not settled": [["O", 0.35, 2.1, 0.0], ["O", -0.35, -2.1, -0.01], ["O", -1.54, 0.45, -1.47], ["O", 1.54, -0.45, 1.47], ["O", 1.54, -0.45, -1.47], ["O", -1.54, 0.45, 1.47], ["Hf", 1.78, -2.03, 0.0], ["Hf", -1.78, 2.03, 0.0], ["Zr", -1.69, -1.74, 1.61], ["Zr", 1.7, 1.74, -1.62], ["Zr", 1.7, 1.74, 1.62], ["Zr", -1.7, -1.74, -1.62], ["O", -3.05, -1.67, 0.0], ["O", 3.05, 1.67, 0.0], ["O", -0.36, -1.73, 3.25], ["O", 0.36, 1.73, -3.25]], "-1": [["O", 0.3, 2.12, 0.0], ["O", -0.3, -2.12, 0.0], ["O", 1.57, -0.48, 1.5], ["O", -1.57, 0.48, -1.5], ["O", 1.58, -0.48, -1.5], ["O", -1.58, 0.48, 1.5], ["Hf", 1.8, -2.03, 0.0], ["Hf", -1.8, 2.03, 0.0], ["Zr", -1.66, -1.69, 1.59], ["Zr", 1.66, 1.69, -1.59], ["Zr", 1.67, 1.7, 1.59], ["Zr", -1.67, -1.7, -1.59], ["O", -3.06, -1.71, 0.0], ["O", 3.06, 1.71, 0.0], ["O", -0.35, -1.72, 3.26], ["O", 0.35, 1.72, -3.26]], "-2": [["O", 0.2, 2.13, -0.01], ["O", -0.34, -2.12, -0.01], ["O", 1.5, -0.56, 1.57], ["O", 1.51, -0.56, -1.58], ["O", -1.62, 0.42, -1.51], ["O", -1.63, 0.42, 1.51], ["Hf", 1.77, -2.03, 0.0], ["Hf", -1.86, 1.96, 0.0], ["Zr", 1.62, 1.6, -1.51], ["Zr", 1.62, 1.6, 1.51], ["Zr", -1.69, -1.74, 1.6], ["Zr", -1.69, -1.75, -1.61], ["O", -3.07, -1.74, -0.01], ["O", 3.09, 1.79, 0.0], ["O", 0.3, 1.67, 3.27], ["O", 0.3, 1.66, -3.28]]}}}, "notes": {"on all the methods": ["Charges from +4 to −2 were calculated, in a supercell of 72 atoms whose images lie 9.7 Å apart. There, at one mean-value k-point, away from Γ, VASP relaxed 119 defect structures with PBEsol, and then, with r²SCAN, the best at each charge that the defect held. A relaxation stops, often at its first step in the second functional, once it is predicted to gain under 4 meV more in the first or 8 meV in the second (16 after its first step), and that gain is counted. One that runs out of steps may have up to 50 meV left. The size correction (after Kumagai and Oba) uses a static permittivity of 27 to 32 by axis. Of the structures in PBEsol, 76 began from random places, at charges of +4, +3, +2, +1, 0, −1 and −2. Where PBEsol left other forms near the best there, the lowest few were relaxed in r²SCAN too. Last, six in PBEsol began from the best structure of a nearby charge. That stage found no clearly lower state that is counted.", "Only its likeliest places and some random ones were calculated, so a lower one may have been missed.", "A guest that takes a host atom's site, and leaves that atom between the others, can count as this defect too, but the search often misses such forms. The values aren't compared with those of the two as separate defects, which may cost less.", "Only the nearest neighbours are listed, so longer bonds may be left out.", "Every value leaves out spin–orbit coupling, which in r²SCAN hardly changes the host's gap.", "The host was relaxed with its symmetry kept. On a coarser k-mesh that both codes took, VASP's gap with the supercell's PAW files differs from our DFT code's in HSE06 by −0.014 eV (−0.3%), and in DD-RSH-CAM by −0.007 eV (−0.1%).", "DD-RSH-CAM's share of exact exchange comes from the electronic permittivity in r²SCAN, and wasn't made self-consistent. Fitted to the screening in the random-phase approximation on r²SCAN's bands, its inverse range is 1.44 Å⁻¹.", "The search can still miss a lower structure. In 91 settled defects of a random sample, twelve further random starting structures at each charge that they held lowered the least energy at some Fermi level by over 0.1 eV in 11, in r²SCAN's first supercell. The median of those falls was 0.4 eV (17% of the gap), and the largest 1.9 eV. Counting unstable charges too, 27 of 424 states fell by over 0.1 eV. This record's values include no such further random structures.", "To scale any error here, 0.1 eV is 1.9% of this crystal's gap in HSE06. The tests and other runs of ours that the methods' notes cite mostly used earlier builds of the programs."], "on r²SCAN": ["Aligned by the mean electrostatic potential, HSE06's valence-band top lies 0.70 eV below r²SCAN's, and its conduction-band bottom 0.42 eV above r²SCAN's, whose gap is 4.17 eV with the supercell's settings. Unless it is said below, a deep level stays put while those edges move, so its depth changes by that edge's shift.", "With r²SCAN, VASP also relaxed the states that are stable or nearly so in a larger supercell, of 144 atoms whose images lie 13.7 Å apart, and corrected them likewise. That changed their energies by −0.05 eV at +4, +0.01 eV at +3, +0.03 eV at +2, +0.03 eV at +1, +0.05 eV at 0, +0.02 eV at −1 and −0.03 eV at −2. The results include those changes, while the structures and the relaxation that follows a capture are the first cell's. Any other charge takes the change of the nearest one that was repeated. Counting from the valence-band top, the first cell alone gave (+4/+3) at 2.83 eV; (+3/+2) at 3.54 eV; (+2/+1) at 4.21 eV; (+1/0) at 4.68 eV; (0/−1) at 4.74 eV; (−1/−2) at 5.00 eV.", "At a charge of +4, it has 6 O at 1.88 to 2.03 Å. At a charge of +3, with one unpaired electron and 76% of the atoms' spin on one Ti, it has 6 O at 1.93 to 2.08 Å. At a charge of +2, it has 6 O at 1.98 to 2.12 Å. At a charge of +1, with one unpaired electron and 74% of the atoms' spin on one Ti, it has 6 O at 2.06 to 2.15 Å. At a charge of 0, it has 6 O at 2.13 to 2.18 Å.", "These energies put the crystal 53 meV per atom above its competing phases of other formulas, so it is taken as level with them, which narrows the chemical potentials' range or fixes them. From its element at 0 K, whatever else that would form, it costs 0.28 eV less.", "At a charge of +3 the defect can capture a hole from the valence-band top, which frees 2.88 eV. The atoms then move, by 2.1 amu^½ Å in mass-weighted distance, and give 1.01 eV to phonons, so the emission peaks at 1.87 eV. Of that relaxation, 0.37 eV is the correction for the cell's size, mostly for the ions' polarisation beyond it. The motion and its forces are only those within the cell. By the forces that set off that motion, the phonons' mean energy is 69 meV, and so the Huang–Rhys factor is 15. That makes the band 0.62 eV wide at half its height in the cold, and 0.67 eV at 300 K. The two states' parabolas cross 0.87 eV up, which is the classical barrier to capture without light. Any error in HSE06's gap passes into these energies. Stiff modes rule the phonons' mean energy, so the Huang–Rhys factor is a lower bound. This isn't the light of a transition within Ti's own d or f shells, which wasn't calculated. The hole is taken from its band's edge, though by this method it first traps itself in this crystal, by 0.34 eV, which would lower the zero-phonon line by as much. In our tests of an earlier version of this method in GaN, emission peaks were 0.15 to 0.9 eV too low, or 4 to 26% of its gap.", "Where Ti has a partly filled d or f shell, its levels are less sure, since r²SCAN misplaces such a shell. The spin isn't settled, since in the first supercell, with two unpaired electrons the charge of 0 lies only about 0.05 eV higher than with none.", "O₂ is taken as no richer than at 1000 K and 1 bar, and all else is at 0 K. With the Fermi level less than 3.32 eV above the valence-band top its energy is below zero, so it would form until it had pushed the Fermi level back. No growth is in equilibrium with so unstable a crystal. ", "The size correction reaches 1.7 eV in the first supercell, so the energy at a charge of +4 is less sure. The level (−1/−2) lies inside r²SCAN's own conduction band, and would leave the gap if it moved with that edge to HSE06's. By this method, the last electron at a charge of −2 is bound hardly more deeply, if at all, than one that traps itself in the perfect crystal, which gains 0.37 eV with its self-interaction avoided. So it may belong or pass to the host, and that charge may not be stable. The charge 0 is stable by only 0.01 eV, which is within this method's error, so it may not be stable at all. Its structure at a charge of −1 and −2 isn't described here, and may differ by bonds that are broken or made. HSE06 often makes so wide a gap too narrow, by a few tenths of an eV or, in the widest, by over 2 eV, so levels may lie further from one edge or both than is given, and one just inside the true gap may be missed. The edges' error also passes into the formation energies of charged states, and of those with a shallow or localised carrier.", "The chemical potentials rest on energies at 0 K in r²SCAN, by our DFT code, of the elements, the host and any competing phases, each relaxed within its symmetry and searched for lower magnetic states in small cells. Those phases were picked from lists of known and predicted crystals by earlier calculations and learned potentials' estimates, so one may have been missed. Unmeasured cells that seem to be only the host with a little of the guest weren't counted."], "on HSE06": ["Our DFT code then relaxed the perfect cell and eleven of the defect's structures in HSE06, on the same lattice. The perfect cell's atoms moved by up to 0.01 Å, which gained 0.09 eV, and the defect's structures were given the same moves beforehand. The valence-band top and the gap of 5.36 eV are HSE06's by our DFT code for the crystal's own cell, whose atoms were relaxed likewise, but on a k-mesh and with its symmetry kept. That widened the gap by 0.06 eV.", "At each structure's end our DFT code searched for a lower electronic state, with the net spin free. The atoms were held in that search, so it can miss a state that is lower only once they have moved. For the states that count it found none more than 0.03 eV lower.", "With r²SCAN, VASP also relaxed the states that are stable or nearly so in a larger supercell, of 144 atoms whose images lie 13.7 Å apart, and corrected them likewise. That changed their energies by −0.05 eV at +4, +0.01 eV at +3, +0.03 eV at +2, +0.03 eV at +1, +0.05 eV at 0, +0.02 eV at −1 and −0.03 eV at −2. HSE06 wasn't run in that cell, and its energies at those charges are given the same changes. Any other charge takes the change of the nearest one that was repeated.", "As the Fermi level rises through the gap, the defect's charge goes from +4 to +3, then +2, then +1, then 0, then −1, then −2. (+4/+3) lies 2.80 eV above the valence-band top and 2.56 eV below the conduction-band bottom. (+3/+2) lies 3.80 eV above the valence-band top and 1.56 eV below the conduction-band bottom. (+2/+1) lies 4.37 eV above the valence-band top and 0.99 eV below the conduction-band bottom. (+1/0) lies 4.94 eV above the valence-band top and 0.42 eV below the conduction-band bottom. (0/−1) lies 5.00 eV above the valence-band top and 0.35 eV below the conduction-band bottom. (−1/−2) lies 5.14 eV above the valence-band top and 0.22 eV below the conduction-band bottom.", "Counting from the valence-band top, the study from r²SCAN's energies, in HSE06's gap of 5.30 eV on r²SCAN's structure, has (+4/+3) at 2.88 eV; (+3/+2) at 3.56 eV; (+2/+1) at 4.21 eV; (+1/0) at 4.70 eV; (0/−1) at 4.71 eV; (−1/−2) at 4.95 eV.", "At a charge of +4, it has 6 O at 1.86 to 2.01 Å. At a charge of +3, with one unpaired electron and 69% of the atoms' spin on one Ti, it has 6 O at 1.92 to 2.09 Å. At a charge of +2, it has 6 O at 1.97 to 2.12 Å. At a charge of +1, with one unpaired electron and 69% of the atoms' spin on one Ti, it has 6 O at 2.06 to 2.16 Å. At a charge of 0, it has 6 O at 2.13 to 2.18 Å.", "The defect's own relaxation in HSE06 gained 0.03 eV at +4, 0.02 eV at +3, 0.01 eV at +2, 0.01 eV at +1, 0.01 eV at 0, 0.02 eV at −1 and 0.05 eV at −2.", "At a charge of +3 the defect can capture a hole from the valence-band top, which frees 2.80 eV. The atoms then move, by 2.0 amu^½ Å in mass-weighted distance, and give 1.13 eV to phonons, so the emission peaks at 1.67 eV. Of that relaxation, 0.38 eV is the correction for the cell's size, mostly for the ions' polarisation beyond it. The motion and its forces are only those within the cell. By the forces that set off that motion, the phonons' mean energy is 72 meV, and so the Huang–Rhys factor is 16. That makes the band 0.67 eV wide at half its height in the cold, and 0.71 eV at 300 K. The two states' parabolas cross 0.61 eV up, which is the classical barrier to capture without light. Any error in HSE06's gap passes into these energies. Stiff modes rule the phonons' mean energy, so the Huang–Rhys factor is a lower bound. This isn't the light of a transition within Ti's own d or f shells, which wasn't calculated. This hybrid's light, as it's calculated here, wasn't checked against measurement.", "Where Ti has a partly filled d or f shell, its levels are less sure, since its starting structures and spins come from semilocal functionals, and a hybrid too can misplace such a shell. That near the conduction-band bottom, and at so high a charge, (−1/−2) may not lie in the gap at all, given the error of the correction for the cell's size.", "The charges 0 and −1 are stable by 0.07 eV at most, which is within this method's error, so they may not all be stable. In the study in r²SCAN, the last electron at a charge of −2 is bound hardly more deeply, if at all, than one that traps itself in the perfect crystal, which gains 0.37 eV with its self-interaction avoided. So it may belong or pass to the host, and that charge may not be stable. HSE06 often makes so wide a gap too narrow, by a few tenths of an eV or, in the widest, by over 2 eV, so levels may lie further from one edge or both than is given, and one just inside the true gap may be missed."], "on DD-RSH-CAM": ["Our DFT code then relaxed the perfect cell and eleven of the defect's structures in DD-RSH-CAM, on the same lattice. The perfect cell's atoms moved by up to 0.02 Å, which gained 0.13 eV, and the defect's structures were given the same moves beforehand. The valence-band top and the gap of 6.52 eV are DD-RSH-CAM's by our DFT code for the crystal's own cell, whose atoms were relaxed likewise, but on a k-mesh and with its symmetry kept. That widened the gap by 0.09 eV. DD-RSH-CAM's share of exact exchange falls from 100% at short range to 22% at long range, which is the inverse of the crystal's electronic permittivity, and is half way between at 0.3 Å. Where a band edge is made of d levels whose shell isn't full, DD-RSH-CAM's gap can be far too wide: by 1 to 3 eV in the monoxides from MnO to NiO (Liu et al., 2020, J. Phys.: Condens. Matter 32, 015502). In our tests it is 0.7 eV too wide in TiO₂, whose shell is empty, and in LiCoO₂, whose cobalt has no moment, it is 6.5 eV where HSE06 gives 4.2.", "At each structure's end our DFT code searched for a lower electronic state, with the net spin free. The atoms were held in that search, so it can miss a state that is lower only once they have moved. For the states that count it found none more than 0.03 eV lower.", "With r²SCAN, VASP also relaxed the states that are stable or nearly so in a larger supercell, of 144 atoms whose images lie 13.7 Å apart, and corrected them likewise. That changed their energies by −0.05 eV at +4, +0.01 eV at +3, +0.03 eV at +2, +0.03 eV at +1, +0.05 eV at 0, +0.02 eV at −1 and −0.03 eV at −2. DD-RSH-CAM wasn't run in that cell, and its energies at those charges are given the same changes. Any other charge takes the change of the nearest one that was repeated.", "As the Fermi level rises through the gap, the defect's charge goes from +4 to +3, then +2, then +1, then −1, then −2. (+4/+3) lies 3.42 eV above the valence-band top and 3.11 eV below the conduction-band bottom. (+3/+2) lies 4.76 eV above the valence-band top and 1.76 eV below the conduction-band bottom. (+2/+1) lies 5.23 eV above the valence-band top and 1.29 eV below the conduction-band bottom. (+1/−1) lies 5.94 eV above the valence-band top and 0.58 eV below the conduction-band bottom. It takes more than one electron at once, but there the charge 0 lies 0.05 eV higher, so near that a negative U isn't shown. (−1/−2) lies 5.98 eV above the valence-band top and 0.54 eV below the conduction-band bottom.", "Counting from the valence-band top, the study from r²SCAN's energies, in HSE06's gap of 5.3 eV, has (+4/+3) at 2.88 eV; (+3/+2) at 3.56 eV; (+2/+1) at 4.21 eV; (+1/0) at 4.70 eV; (0/−1) at 4.71 eV; (−1/−2) at 4.95 eV. That puts (+4/+3) 2.42 eV, (+3/+2) 1.74 eV, (+2/+1) 1.08 eV, (+1/0) 0.60 eV, (0/−1) 0.59 eV and (−1/−2) 0.35 eV below HSE06's conduction-band bottom.", "At a charge of +4, it has 6 O at 1.86 to 2.01 Å. At a charge of +3, with one unpaired electron and 75% of the atoms' spin on one Ti, it has 6 O at 1.91 to 2.09 Å. At a charge of +2, it has 6 O at 1.96 to 2.12 Å. At a charge of +1, with one unpaired electron and 73% of the atoms' spin on one Ti, it has 6 O at 2.05 to 2.17 Å. At a charge of −1, with one unpaired electron and 77% of the atoms' spin on one Ti, it has 6 O at 2.12 to 2.24 Å.", "The defect's own relaxation in DD-RSH-CAM gained 0.11 eV at +4, 0.05 eV at +3, 0.03 eV at +2, 0.02 eV at +1, 0.03 eV at 0, 0.03 eV at −1 and 0.10 eV at −2.", "At a charge of +3 the defect can capture a hole from the valence-band top, which frees 3.42 eV. The atoms then move, by 1.9 amu^½ Å in mass-weighted distance, and give 1.30 eV to phonons, so the emission peaks at 2.12 eV. Of that relaxation, 0.39 eV is the correction for the cell's size, mostly for the ions' polarisation beyond it. The motion and its forces are only those within the cell. By the forces that set off that motion, the phonons' mean energy is 75 meV, and so the Huang–Rhys factor is 17. That makes the band 0.73 eV wide at half its height in the cold, and 0.78 eV at 300 K. The two states' parabolas cross 0.87 eV up, which is the classical barrier to capture without light. Any error in DD-RSH-CAM's gap passes into these energies. Stiff modes rule the phonons' mean energy, so the Huang–Rhys factor is a lower bound. This isn't the light of a transition within Ti's own d or f shells, which wasn't calculated. This hybrid's light, as it's calculated here, wasn't checked against measurement.", "Where Ti has a partly filled d or f shell, its levels are less sure, since its starting structures and spins come from semilocal functionals, and a hybrid too can misplace such a shell.", "In the study in r²SCAN, the last electron at a charge of −2 is bound hardly more deeply, if at all, than one that traps itself in the perfect crystal, which gains 0.37 eV with its self-interaction avoided. So it may belong or pass to the host, and that charge may not be stable."]}, "run_times": ["HSE06 single point, with a search for lower states, in our DFT code, 2 runs (72 to 73 atoms): 179 to 493 s each on 8 vCPUs (AMD EPYC).", "HSE06 relaxation, with a search for lower states, in our DFT code, 12 runs (72 to 73 atoms): 308 to 4,037 s each on 8 vCPUs (AMD EPYC, Intel Xeon).", "HSE06 band edges of the host in our DFT code (6 atoms): 9 s on 16 vCPUs (AMD EPYC).", "HSE06 relaxation of the host's own cell in our DFT code (6 atoms): 38 s on 8 vCPUs (Intel Xeon).", "HSE06 band edges of the host in our DFT code (6 atoms): 15 s on 8 vCPUs (AMD EPYC).", "DD-RSH-CAM single point, with a search for lower states, in our DFT code, 2 runs (72 to 73 atoms): 637 to 762 s each on 8 vCPUs (AMD EPYC, Intel Xeon).", "DD-RSH-CAM relaxation, with a search for lower states, in our DFT code, 12 runs (72 to 73 atoms): 475 to 13,009 s each on 8 vCPUs (AMD EPYC, Intel Xeon).", "DD-RSH-CAM band edges of the host in our DFT code (6 atoms): 15 s on 16 vCPUs (AMD EPYC).", "DD-RSH-CAM relaxation of the host's own cell in our DFT code (6 atoms): 37 s on 8 vCPUs (AMD EPYC).", "DD-RSH-CAM band edges of the host in our DFT code (6 atoms): 45 s on 8 vCPUs (Intel Xeon).", "HSE06 single point of a reference in our DFT code (2 atoms): 37 s on 8 vCPUs (AMD EPYC).", "r²SCAN single point, with a search for lower states, in our DFT code, 8 runs (72 to 73 atoms): 51 to 974 s each on 8 vCPUs (AMD EPYC, Intel Xeon).", "r²SCAN single point of a reference in our DFT code (2 atoms): 6 s on 8 vCPUs (AMD EPYC).", "G₀W₀ of the host in our DFT code (6 atoms): 7 s on 16 vCPUs (AMD EPYC).", "G₀W₀ of a doped supercell in our DFT code, 4 runs (73 atoms): 76 to 98 s each on 16 vCPUs (AMD EPYC)."]}